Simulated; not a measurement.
{"material": "amorphous Sn₆₂Zn₂₄Hf₁₄ oxide", "nominal_atomic_percent": {"Hf": 5.07, "O": 63.77, "Sn": 22.46, "Zn": 8.7}, "how_its_cells_were_made": "The learned potential PET-MAD-S 1.6 cooled 6 melts of about 100 atoms (starting temperature 3100 to 3600 K) at 68 to 80 K/ps, with its pressure corrected to DFT's, to 45% of their starting temperature, and then to 300 K in a few ps. VASP, in r²SCAN+rVV10 without spin, then relaxed each glass's atoms and volume at 0 K. Springs kept the hot anions from pairing. So fast a quench leaves more disorder than a real glass has, and the composition may really crystallise or unmix.", "cell": "Number 3 of 6. One cell's values scatter about the glass's.", "atoms_in_the_cell": {"Hf": 5, "O": 65, "Sn": 23, "Zn": 9}, "structure": {"method": "A learned potential's quench, last relaxed in r²SCAN+rVV10 by our DFT code.", "cubic_cell_side_angstrom": 10.8, "positions_angstrom": {"Hf": [[4.48, 10.14, 3.37], [9.32, 1.96, 5.14], [5.44, 6.84, 5.35], [2.43, 3.97, 10.44], [9.21, 8.16, 0.2]], "O": [[10.66, 0.84, 4.03], [7.9, 0.87, 0.98], [1.89, 2.2, 5.86], [8.87, 0.2, 6.09], [5.28, 0.94, 9.76], [9.45, 8.81, 7.53], [3.39, 4.93, 6.83], [8.09, 9.16, 4.56], [5.56, 6.53, 9.18], [8.84, 6.76, 9.62], [3.15, 8.87, 2.87], [1.81, 7.41, 6.11], [5.82, 9.01, 1.84], [1.59, 3.66, 8.53], [5.61, 8.57, 4.32], [8.64, 5.02, 6.77], [6.72, 3.2, 0.9], [3.95, 5.93, 4.25], [3.38, 10.22, 5.27], [0.84, 10.25, 6.22], [10.15, 2.52, 6.94], [6.62, 3.52, 3.43], [8.87, 9.21, 2.01], [9.78, 7.18, 5.6], [2.54, 2.03, 0.25], [8.85, 4.5, 1.32], [4.95, 0.78, 1.84], [8.0, 1.71, 9.24], [2.48, 6.11, 9.35], [7.57, 2.54, 6.09], [0.41, 8.81, 3.93], [9.4, 9.88, 10.18], [5.47, 5.99, 1.6], [9.52, 3.77, 9.49], [10.19, 2.21, 1.4], [8.2, 1.13, 3.5], [5.84, 4.92, 6.09], [1.55, 3.58, 3.31], [4.08, 3.08, 4.21], [7.01, 7.37, 6.87], [2.86, 0.32, 7.82], [5.8, 0.93, 4.41], [10.11, 5.95, 3.27], [6.03, 10.23, 7.27], [9.47, 3.6, 4.02], [4.23, 3.87, 9.53], [0.71, 4.68, 0.59], [7.16, 6.3, 3.9], [2.46, 9.8, 0.31], [3.39, 4.28, 1.44], [1.71, 6.73, 2.72], [1.54, 8.74, 8.45], [6.75, 3.97, 8.74], [0.49, 7.88, 0.41], [1.01, 5.07, 5.6], [0.4, 0.82, 9.13], [7.66, 7.07, 1.3], [4.88, 2.55, 7.02], [10.76, 6.12, 8.23], [4.38, 8.87, 9.55], [4.35, 7.91, 6.81], [2.81, 0.75, 3.1], [0.47, 10.53, 1.63], [3.61, 7.29, 0.72], [6.97, 8.8, 9.92]], "Sn": [[8.98, 6.85, 7.56], [5.63, 7.66, 0.28], [5.79, 2.98, 5.25], [5.11, 4.83, 8.04], [2.6, 4.02, 5.03], [5.84, 8.36, 8.2], [1.72, 0.53, 4.68], [1.69, 5.77, 7.49], [1.39, 8.8, 2.03], [9.54, 0.36, 2.23], [8.67, 2.71, 0.13], [7.33, 8.25, 3.0], [4.75, 0.81, 7.87], [9.83, 9.3, 5.58], [3.54, 6.04, 2.3], [2.51, 8.05, 10.02], [1.14, 1.93, 7.72], [8.42, 3.29, 7.86], [0.68, 6.82, 4.48], [2.59, 9.16, 6.79], [6.59, 1.71, 2.43], [10.62, 4.17, 2.4], [7.14, 5.08, 2.15]], "Zn": [[10.62, 9.83, 8.66], [1.17, 0.65, 0.09], [7.61, 10.72, 9.94], [8.88, 5.35, 4.83], [10.33, 5.44, 10.03], [3.94, 0.26, 0.21], [2.98, 2.52, 2.3], [7.03, 10.55, 5.52], [5.77, 2.82, 10.06]]}}, "density": {"method": "The volume that VASP's r²SCAN+rVV10 gave after the learned potential's quench.", "known_error": "It was 4% from the measured density (root mean square) in 45 oxide glasses and dense films.", "g_per_cm3": 6.92}, "thermal_conductivity": {"method": "Calculated by the harmonic theory of Allen and Feldman, in r²SCAN+rVV10 without spin, by our plane-wave PAW DFT code. That relaxed the cell's atoms again at its volume, to 0.003 eV/Å, and found its force constants by perturbation theory, at 500 eV and Γ. They were interpolated to 4×4×4 wavevectors, with the long-ranged forces of the Born charges. A mode's diffusivity sums its couplings to the others by the heat flux, and we gave that sum's delta function a Gaussian's standard deviation of 1 meV, which is four spacings of the lower half of the modes. The modes have Bose–Einstein statistics, and the structure is frozen at every temperature. Anharmonicity, the long free paths of sound waves, any electrons' heat and a film's interfaces are left out.", "known_error": "It usually reads low, and it failed its check on films. For about 55 bulk oxide glasses at room temperature, it gave a median 0.8 of the measured value, and 0.65 to 1.1 for eight in ten. About a quarter of those were measured as diffusivities, which we multiplied by our own heat capacities. For 19 oxide and nitride films the median was 0.8 too, but that range was 0.5 to 1.6, and it predicted the changes between one laboratory's films no better than assuming none. In–Zn and In–Ga–Zn oxides read 0.45 to 0.75, and no oxide of Hf or Zr could be checked. Other temperatures are nearly unchecked, and the cold values can be much lower still, as Si₃N₄'s was at 100 K.", "at_300_k_w_per_m_k": 0.826, "along_x_y_and_z_at_300_k_w_per_m_k": [0.813, 0.766, 0.899], "by_temperature_w_per_m_k": {"100 K": 0.449, "150 K": 0.599, "200 K": 0.703, "250 K": 0.775, "300 K": 0.826, "400 K": 0.888, "500 K": 0.922, "600 K": 0.942}}, "dielectric_response": {"method": "Perturbation theory in r²SCAN+rVV10 by our DFT code, on a shifted 2×2×2 mesh, with the ions' part from the harmonic modes at Γ. One soft mode can dominate that part in a cell.", "known_error": "These weren't themselves checked against measurements. In 356 oxide cells both constants were a median 2% above those of a method in VASP, whose static constant erred by about 25% against measured oxides. That one was 1.6 to 1.8 times too high for five of nine films with much La or Zr, and only 0.4 to 0.6 of the four highest measured constants, those of Nb₂O₅, SrTa₂O₆, LaLuO₃ and a bismuth borate.", "electronic_dielectric_constant": 4.35, "static_dielectric_constant": 18.5, "mean_born_charges_e": {"Hf": 5.11, "O": -2.17, "Sn": 4.13, "Zn": 2.28}}, "run_times": ["r²SCAN+rVV10 relaxation, perturbation theory with a field and Allen–Feldman sums in our DFT code (102 atoms): 1,169 s on 16 vCPUs (AMD EPYC)."]}